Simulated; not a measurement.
{"material": "amorphous B₆₀N₄₀ at 2.518 g/cm³", "nominal_atomic_percent": {"B": 60.0, "N": 40.0}, "how_its_cells_were_made": "Learned potentials (NEPs) cooled 6 melts of about 100 atoms (starting temperature 3900 to 4500 K) at 8.6 to 35 K/ps, at the stated density. Of several coolings of each, the amorphous one of lowest energy was annealed by the learned potential PET-MAD. The amorphous ones were 5 from NEP89. VASP, in r²SCAN+rVV10 without spin, then relaxed each glass's atoms at 0 K. Springs hindered gas molecules from forming while it was hot. The density is an input. So fast a quench leaves far more dangling bonds than a real film has, and the composition may really crystallise or unmix.", "remarks": ["Some of these results are doubtful; see the notes after them."], "cell": "Number 4 of 5. One cell's values scatter about the glass's.", "atoms_in_the_cell": {"B": 60, "N": 40}, "structure": {"method": "A learned potential's quench, last relaxed in r²SCAN+rVV10 by our DFT code.", "cubic_cell_side_angstrom": 9.272, "positions_angstrom": {"B": [[9.23, 4.24, 2.48], [4.38, 8.63, 1.33], [4.68, 6.51, 9.01], [4.47, 9.19, 6.2], [9.22, 0.22, 1.89], [5.43, 3.28, 3.3], [8.1, 0.17, 3.46], [7.62, 0.08, 6.06], [0.7, 2.91, 1.61], [1.53, 6.46, 3.62], [8.27, 2.56, 7.62], [0.88, 2.27, 7.14], [0.47, 9.11, 7.71], [7.82, 0.64, 7.67], [1.64, 3.8, 2.67], [0.01, 5.08, 1.06], [8.53, 3.99, 3.98], [7.52, 7.35, 6.6], [9.2, 7.82, 4.87], [0.79, 4.98, 3.96], [2.66, 1.59, 3.93], [8.95, 2.83, 5.15], [5.93, 5.49, 3.95], [7.83, 6.36, 9.12], [7.88, 0.9, 0.86], [2.39, 7.88, 6.86], [3.15, 5.97, 8.65], [3.4, 1.63, 1.57], [8.62, 5.58, 5.01], [9.26, 1.39, 8.21], [6.39, 7.85, 4.5], [0.18, 1.65, 0.64], [2.44, 5.5, 0.89], [5.6, 1.78, 7.7], [7.85, 4.07, 8.26], [0.95, 0.55, 5.31], [7.08, 1.49, 3.07], [6.61, 8.06, 9.11], [0.98, 8.96, 3.07], [4.12, 4.34, 5.43], [2.33, 2.79, 5.0], [6.04, 2.55, 1.02], [6.83, 1.68, 6.48], [4.15, 7.14, 3.4], [3.26, 4.81, 3.35], [4.9, 4.01, 8.9], [8.61, 8.45, 0.6], [4.32, 0.31, 3.55], [1.11, 6.96, 8.84], [6.1, 5.74, 7.95], [7.15, 4.13, 6.05], [4.41, 5.63, 7.49], [4.35, 6.86, 5.59], [4.39, 0.04, 8.75], [7.06, 7.12, 2.33], [1.45, 2.64, 0.08], [2.45, 2.99, 1.37], [2.93, 3.53, 7.37], [5.93, 4.97, 1.57], [5.88, 1.48, 5.07]], "N": [[3.74, 4.43, 8.19], [6.33, 5.9, 2.55], [4.32, 8.38, 2.71], [3.9, 0.54, 0.7], [5.68, 3.62, 1.93], [8.74, 9.27, 4.99], [5.27, 6.86, 4.42], [1.11, 5.99, 0.7], [8.32, 5.04, 9.21], [6.84, 4.64, 7.32], [0.26, 8.09, 8.77], [5.52, 2.7, 8.92], [6.85, 1.56, 1.65], [3.7, 7.97, 6.19], [7.27, 4.84, 4.73], [3.33, 3.3, 6.03], [1.38, 8.91, 6.58], [4.83, 0.51, 4.93], [7.58, 7.33, 0.95], [3.01, 6.31, 3.43], [6.21, 2.28, 3.92], [5.04, 7.94, 0.08], [5.56, 5.3, 0.19], [2.07, 4.03, 4.09], [7.32, 0.08, 8.97], [8.64, 6.78, 5.77], [0.78, 7.64, 3.73], [7.2, 8.11, 3.36], [6.63, 8.22, 5.87], [7.05, 6.98, 8.01], [4.68, 0.63, 7.49], [3.76, 1.47, 2.93], [1.73, 0.53, 4.01], [1.76, 2.98, 7.95], [4.15, 5.58, 6.1], [4.7, 4.39, 4.02], [2.17, 6.83, 7.89], [0.94, 2.2, 5.65], [7.87, 2.83, 6.15], [2.83, 4.46, 1.86]]}}, "density": {"method": "It's an input.", "g_per_cm3": 2.52}, "pressure": {"method": "The static pressure at that density, in r²SCAN+rVV10 by our DFT code.", "known_error": "It was within 1.5 GPa of VASP's in 19 films. It depends on the quench, and isn't a prediction of a deposited film's stress.", "gpa": 3.2}, "thermal_conductivity": {"method": "Calculated by the harmonic theory of Allen and Feldman, in r²SCAN+rVV10 without spin, by our plane-wave PAW DFT code. That relaxed the cell's atoms again at its volume, to 0.003 eV/Å, and found its force constants by perturbation theory, at 500 eV and the k-point (¼, ¼, ¼). They were interpolated to 4×4×4 wavevectors, with the long-ranged forces of the Born charges. A mode's diffusivity sums its couplings to the others by the heat flux, and we gave that sum's delta function a Gaussian's standard deviation of 2.3 meV, which is four spacings of the lower half of the modes. The modes have Bose–Einstein statistics, and the structure is frozen at every temperature. Anharmonicity, the long free paths of sound waves, any electrons' heat and a film's interfaces are left out.", "known_error": "It failed its check, and can read far too low. For 17 films of silicon nitride, silicon and carbon at room temperature, it gave a median 0.7 of the measured value, and 0.4 to 1.0 for eight in ten. It told them apart no better than one constant does. Hydrogenated silicon came out at a third of the measured value, and a bulk diamond-like carbon at under a tenth. Three carbon films read 0.8 to 1.5 at room temperature, and 0.4 to 0.9 at 100 K.", "cautions": ["Some of these results are doubtful; see the notes after them."], "at_300_k_w_per_m_k": 1.69, "along_x_y_and_z_at_300_k_w_per_m_k": [1.34, 1.76, 1.98], "by_temperature_w_per_m_k": {"100 K": 0.437, "150 K": 0.787, "200 K": 1.13, "250 K": 1.44, "300 K": 1.69, "400 K": 2.08, "500 K": 2.33, "600 K": 2.5}, "notes_on_the_results": {"cautions": ["In this cell, halving or doubling the Gaussian changes the value at 100 K by 24%."]}}, "dielectric_response": {"method": "Perturbation theory in r²SCAN+rVV10 by our DFT code, on a shifted 2×2×2 mesh, with the ions' part from the harmonic modes at Γ. One soft mode can dominate that part in a cell.", "known_error": "These weren't checked against measurements, and defect levels in a quenched cell's gap can inflate them. In 16 cells the electronic constant was a median 7% above that of a method in VASP, and the static one 11%.", "electronic_dielectric_constant": 6.03, "static_dielectric_constant": 9.42, "mean_born_charges_e": {"B": 1.5, "N": -2.25}}, "notes_on_the_results": {"remarks": ["1 of the 6 melts ended with crystallites or stacked layers, and is left out."]}, "run_times": ["r²SCAN+rVV10 relaxation, perturbation theory with a field and Allen–Feldman sums in our DFT code (100 atoms): 405 s on 16 vCPUs (AMD EPYC)."]}